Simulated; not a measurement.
{"formula": "YSi3N5", "space_group": "P2_12_12_1", "property": "point defect", "of": {"defect": "C on N's site", "site": ["N", "4a", 0.2275, 0.1452, 0.9839]}, "method": {"name": "HSE06 supercell at one k-point, with the atoms held where r²SCAN left them after a search in PBEsol, and corrected for its size", "program": "VASP 6.6.1, with our DFT code for the band gap and the permittivities, and pydefect 0.10.1 for the correction"}, "notes": ["Charges from +1 to −1 were calculated, in a supercell of 72 atoms whose images lie 9.1 Å apart. There, at one mean-value k-point, away from Γ, VASP relaxed eleven defect structures with PBEsol, and then, with r²SCAN, the best at each charge that the defect held. A relaxation stops, often at its first step in the second functional, once it is predicted to gain under 4 meV more in the first or 8 meV in the second, and that gain is counted. One that runs out of steps may have up to 50 meV left. The size correction (after Kumagai and Oba) uses a static permittivity of 12.4 to 17.3 by axis. Of three sites it is on the one that is lowest at a charge of −1, by 0.44 and 0.48 eV in PBEsol. Its other charges were started only there, and on another site its levels may differ. Of the five sites that N has, only three were calculated.", "Only the nearest neighbours are listed, so longer bonds may be left out.", "The remaining notes are on the crystal's structure and ground state.", "The gap in r²SCAN is typically 20 to 30% too narrow, by our tests."], "caution": "Some of these results are doubtful; see the notes after them.", "values": {"host_band_gap_eV": 5.14, "stable_charges": [1, 0, -1], "transition_levels": [{"charges": "+1/0", "above_valence_band_eV": 0.81, "below_conduction_band_eV": 4.33}, {"charges": "0/-1", "above_valence_band_eV": 1.61, "below_conduction_band_eV": 3.54}]}, "structure": {"cell": {"a": 4.715, "b": 7.74, "c": 11.158}, "sites": [["Y", "4a", 0.0034, 0.0536, 0.3201], ["Si", "4a", 0.0039, 0.7914, 0.5824], ["Si", "4a", 0.0318, 0.6626, 0.8354], ["Si", "4a", 0.0412, 0.9634, 0.0399], ["N", "4a", 0.0782, 0.8431, 0.9163], ["N", "4a", 0.1812, 0.8819, 0.1693], ["N", "4a", 0.183, 0.7045, 0.6994], ["N", "4a", 0.2048, 0.4782, 0.9002], ["N", "4a", 0.2275, 0.1452, 0.9839]], "relaxed_in": "r²SCAN", "starting_structure": "a guess, made by putting other elements into another crystal's structure, and relaxing or resizing it with learned potentials"}, "ground_state": {"method": "r²SCAN", "program": "our DFT code", "energy_above_hull_meV_per_atom": 31, "magnetic_order": "none"}, "notes_on_the_results": {"notes": ["VASP then ran HSE06 on three of the defect's structures and on the perfect cell, with the atoms held. Those are the states that were stable in r²SCAN or might become so, and the hybrid hasn't tested any other charge. The valence-band top is the perfect cell's highest level, moved by r²SCAN's step from its k-point to the true top, and the gap of 5.1 eV is HSE06's by our DFT code.", "As the Fermi level rises through the gap, the defect's charge goes from +1 to 0, then −1. (+1/0) lies 0.81 eV above the valence-band top and 4.33 eV below the conduction-band bottom. (0/−1) lies 1.61 eV above the valence-band top and 3.54 eV below the conduction-band bottom.", "Counting from the valence-band top, the study from r²SCAN's energies, in the same gap, has (+1/0) at 0.72 eV; (0/−1) at 1.75 eV.", "At a charge of −1, it has 3 Si at 1.77 to 1.80 Å and 1 Y at 2.51 Å, where N had 3 Si at 1.74 to 1.77 Å and 1 Y at 2.71 Å. At a charge of 0, with one unpaired electron and 56% of the atoms' spin on one C, it has 3 Si at 1.80 Å, where N had 3 Si at 1.74 to 1.77 Å. At a charge of +1, it has 1 N at 1.78 Å and 3 Si at 1.82 to 1.96 Å, where N had 3 Si at 1.74 to 1.77 Å, and lies 0.4 Å off the site.", "In the study in r²SCAN, the last hole at a charge of +1 is bound hardly more deeply, if at all, than one that traps itself in the perfect crystal, which gains 0.58 eV with its self-interaction avoided. So it may belong or pass to the host, and that charge may not be stable. HSE06 often makes so wide a gap too narrow, by a few tenths of an eV or, in the widest, by over 2 eV, so levels may lie further from one edge or both than is given, and one just inside the true gap may be missed."], "on_the_method": {"known_error": "Only two deep acceptors' levels were checked, which were 0.06 and 0.13 eV deeper than measured."}}, "run_times": {"this_property": ["Our DFT code, r²SCAN single point (36 atoms, 30 k-points): 22 s on 4 vCPUs (AMD EPYC).", "Our DFT code, HSE06 single point with band energies (36 atoms, 18 k-points, bands at 6 k-points): 3.4 min on 16 vCPUs (AMD EPYC).", "Our DFT code, r²SCAN single point with band energies (36 atoms, 72 k-points, bands at 4 k-points): 16 s on 16 vCPUs (AMD EPYC).", "Our DFT code, r²SCAN DFPT Γ-point phonons, permittivity and Born charges with their ground state (36 atoms, 30 k-points, further k-points of its own for the field's response): 2.4 min on 16 vCPUs (AMD EPYC).", "pydefect, finite-size charge corrections, 12 runs: 2 to 3 s each on 4 vCPUs, summing to 27 s.", "Its runs, timed or not, include those on the perfect crystal, and the semilocal search for the defect's structures."]}}